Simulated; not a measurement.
{"formula": "Nd5Co2O12", "space_group": "P1", "property": "magnetic ground state among collinear orders", "method": {"name": "r²SCAN+U (U = 2.3 eV on Co)", "program": "our DFT code", "known_error": "On oxides and halides with a U in our tests, it told rightly whether a magnet has a net moment or is an antiferromagnet in 158 of 184, missed measured ordered moments by 0.3 μB on average, and gave an order to 10 of 11 that really have none. Its competing phases and elements may have used any of our builds. Put on one zero, their energies agreed within 0.13 meV per atom in nine of ten, but about one magnetic run in fifty ended in another state."}, "notes": ["The moments are spins alone, and a site's is that within a sphere whose radius is about 0.4 of its atom's shortest bond.", "A label such as Co1 counts that element's sites, in the structure's order.", "Nd is calculated as trivalent, with its 4f electrons held in the core, so their moment and levels are left out. Its PAW file is pslibrary's, regenerated with an added f projector that was set by agreement with VASP.", "In our tests on oxides, the gap in r²SCAN with a U missed measured ones by 0.5 eV on average, and was about as often too wide as too narrow.", "With a U, an order of the d orbitals can distort a crystal far more than it really does."], "caution": "Some of these results are doubtful; see the notes after them.", "structure": {"cell": {"a": 5.887, "b": 6.93, "c": 7.492, "alpha": 105.44, "beta": 90.06, "gamma": 115.09}, "sites": [["Nd", "1a", 0, 0, 0], ["Nd", "1a", 0, 0.0074, 0.4834], ["Nd", "1a", 0.3074, 0.6187, 0.1481], ["Nd", "1a", 0.6117, 0.2321, 0.8078], ["Nd", "1a", 0.6189, 0.2371, 0.291], ["Co", "1a", 0.0554, 0.6193, 0.646], ["Co", "1a", 0.5413, 0.6195, 0.6451], ["O", "1a", 0.2025, 0.9298, 0.7196], ["O", "1a", 0.2128, 0.9296, 0.2273], ["O", "1a", 0.299, 0.6213, 0.8072], ["O", "1a", 0.3032, 0.6174, 0.4798], ["O", "1a", 0.4039, 0.3128, 0.0675], ["O", "1a", 0.4091, 0.3201, 0.5722], ["O", "1a", 0.7084, 0.9185, 0.7194], ["O", "1a", 0.7097, 0.9247, 0.2238], ["O", "1a", 0.7986, 0.6174, 0.8122], ["O", "1a", 0.8059, 0.6208, 0.482], ["O", "1a", 0.8926, 0.3091, 0.5701], ["O", "1a", 0.9021, 0.3084, 0.0645]], "relaxed_in": "r²SCAN+U (U = 2.3 eV on Co)", "starting_structure": "a calculated one from the Alexandria database"}, "values": {"magnetic_order_without_4f_moments": "antiferromagnetic", "kind_of_order_is_decided_in_this_method": false, "net_moment_without_4f_moments_μB_per_formula_unit": 0.0, "site_moments_without_4f_moments_μB": {"Co1": [0.96, -0.96], "Co2": [1.61, -1.61], "O4": [0.06, -0.06], "O10": [0.06, -0.06], "O7": [0.13, -0.13], "O6": [0.13, -0.13]}, "list_of_orders": [{"order": "the ground state's order (spins opposed in none of the Co1–Co2 pairs at 2.86 Å, all at 3.03 Å, half at 6.28 Å and none of the Co1–Co1 pairs at 7.49 Å)", "energy_meV_per_magnetic_atom": -0.7}, {"order": "spins opposed in none of the Co1–Co2 pairs at 2.86 Å, all at 3.03 Å, half at 6.28 Å and all of the Co1–Co1 pairs at 7.49 Å", "energy_meV_per_magnetic_atom": -0.7}, {"order": "spins opposed in none of the Co1–Co2 pairs at 2.86 Å, none at 3.03 Å, all at 6.28 Å and all of the Co1–Co1 pairs at 7.49 Å", "energy_meV_per_magnetic_atom": -0.6}, {"order": "parallel spins", "energy_meV_per_magnetic_atom": 0}, {"order": "spins opposed in all of the Co1–Co2 pairs at 2.86 Å, none at 3.03 Å, half at 6.28 Å and none of the Co1–Co1 pairs at 7.49 Å", "energy_meV_per_magnetic_atom": 1.3}]}, "ground_state": {"method": "r²SCAN+U", "program": "our DFT code", "energy_above_hull_meV_per_atom": 59}, "notes_on_the_results": {"notes": ["By their coarse meshes of k-points, the list's energies can be several meV off.", "The crystal's structure is within 0.1 Å of space group C2.", "The crystal's relaxation began in space group C2/m with 19 atoms in the primitive cell, and didn't keep that symmetry.", "The magnetic order is undecided, since the lowest states are too close to rank with confidence. One of them has a net moment of 3.0 μB per formula unit, and the values are for another. Spins are parallel out to 2.86 Å, and opposed in all of the Co1–Co2 pairs at 3.03 Å. The spins form (100) layers 2.7 Å apart, two up and two down.", "This is the lowest state found from 22 collinear starts. The list's distances and energies, per Co, are from rougher runs with fewer k-points, on the structure relaxed from parallel spins. With the two compared states relaxed and with the full k-points, this state lies 0.8 meV per Co below parallel spins. The gap depends on the order: in r²SCAN+U and on the same k-points, another state, with a net moment of 3.0 μB per formula unit, has a gap that is 0.13 eV narrower. The list leaves out further states, from −0.6 up.", "The electrons with a U may settle in several states, and this is the lowest that a search found in this cell. The orbitals with a U have less symmetry than the starting structure, and the atoms were free to follow. A run that starts from free atoms' orbitals, with high parallel spins, ends instead in a metal. That lies 26 meV per atom above the lowest state that a search of the orbitals finds, with both on a starting guess that a learned potential had relaxed and DFT hadn't."]}}